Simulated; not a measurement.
{"reaction": "[Cu(H₂O)₆]²⁺ + CH₄N₂S ⇌ [Cu(CH₄N₂S)(H₂O)₅]²⁺ + H₂O", "what": "Binding of CH₄N₂S, to give Cu(II) with 1 × thiourea, at a net charge of +2", "ligand": {"name": "thiourea", "as_a_neutral_molecule": "CH₄N₂S", "SMILES_without_its_movable_protons,_and_with_its_donors_numbered": "NC(N)=[S:1]"}, "about": "An equilibrium in water at 25 °C and infinite dilution, of the sort that decides what wet etches, cleans and polishes dissolve and keep in solution. A complex here has one central atom, and is given in its lowest form found, with whatever number of bound waters that has. Ions and ligands are crossed to fill series, so many of these species would really precipitate, polymerise or react further, or form too slowly to be seen, and none of that is considered.", "series": ["Binding of CH₄N₂S, to give M(II) with 1 × thiourea, at a net charge of +2", "Binding of L, with a charge of 0, to give Cu(II) with 1 × L, at a net charge of +2", "Binding of CH₄N₂S, to give Cu(II) with n × thiourea, at a net charge of +2"], "method": {"solvent": "There are two models of the water, both inside a continuum. The fuller one gives each solute 12 explicit outer waters, beyond any that are bound to its centre. The other has no outer waters. The continuum has no hydrogen bonds, and hydrates small or highly charged ions too weakly, so without outer waters a reaction that neutralises charge is often too favourable by many powers of ten.", "structures": "The learned potential OrbMol-v2, with a cheap continuum and corrections from DFT, searched the number of bound waters, the donors, the protons' places, the shape and the conformation. The lowest forms were then relaxed in B3LYP-D4 by PySCF, in C-PCM water with SMD's radii, with def2-SVP on H to F, def2-TZVP on heavier atoms (less the main groups' f functions), and diffuse functions on N, chalcogens and halogens. They were ranked by their free energy in ωB97M-V, the main method, less 8 kJ/mol for each bound water, which is our estimate of its gain from outer waters. The lowest was given outer waters, as were any close second and any likely form with one or two more bound waters, which may last only among outer ones. The lowest of those was then taken, by that method and the potential's vibrations, or by DFT's own where those were in doubt. It's used in every method. The model with no outer waters uses the form from which that cluster was begun, which needn't be its own lowest. Except under its clusters, a species is described below as it is with no outer waters.", "outer_waters": "The learned potential searched about 250 arrangements of the outer waters on that form, and B3LYP-D4 relaxed the whole of the likeliest cluster in which the solute keeps its protons and ligands. Its vibrations are from one-sided differences of DFT's forces, less the potential's estimate of their anharmonic error. A solute X has the chemical potential of X(H₂O)₁₂, less that of (H₂O)₁₂ at a twelfth of the liquid's concentration. One minimum so stands for the liquid's many arrangements. Bound waters may come off as it relaxes, which leaves more than 12 outer ones, and those further ones are subtracted at water's own chemical potential. The solute's conformation isn't searched again among the waters, so it may keep an inner hydrogen bond that they would really open. A free ligand, or an ion with only water's ligands, usually has the mean of two or three independent searches. Any CCSD(T) value with outer waters is ωB97M-V's, plus what CCSD(T) changes in the reaction without them, in which each proton is for this counted as H₃O⁺ less H₂O. There is none if a species has another form among the waters.", "free_energies": "All methods share the terms for nuclear motion: a rigid rotor with B3LYP-D4's unscaled harmonic vibrations, from differences of its forces, with Grimme's free-rotor entropy for modes under about 100 cm⁻¹. Small imaginary wavenumbers, which waters' nearly free turns often give, count as real. The terms include the spin's multiplicity and the symmetry number, which for a complex and its clusters is that of its donors on the nearest ideal polyhedron, halved if it's chiral and its ligand isn't. A linear complex has the whole molecule's, if that is larger. Other forms, conformers and orbital degeneracy aren't counted. Solutes are at 1 mol/L, and water is the pure liquid.", "energies": "Final energies are single points by PySCF, in the def2-TZVPD basis with density fitting, in SMD's continuum of water at 25 °C, with SMD18's radii for Br and I and at least 2 Å for each metal. Elements past Kr have def2's scalar-relativistic core potentials, and there is no other relativity, no spin–orbit coupling and no counterpoise correction. The second continuum is C-PCM, with 1.2 times the van der Waals radii (1.32 Å for H, and at least 2.4 Å for metals) and no surface tensions. The values in a vacuum are on the same structures. There most ions with two or more negative charges don't bind their last electrons, which only the basis holds in. Open shells are unrestricted. Several fillings of the centre's open shell were tried where its levels lie close.", "water": "With outer waters, a water molecule's chemical potential is the step from (H₂O)₁₂ to (H₂O)₁₃, by the means of about 16 searches of each. Without them, it's that of one molecule in the continuum, at 55.34 mol/L.", "properties": "Charges, spins and Wiberg's bond orders are of ωB97M-V's orbitals in SMD, in intrinsic atomic orbitals that are built on the free atoms' Hartree–Fock orbitals. The frontier levels are that calculation's too, where the lowest empty one is often a diffuse state, and the dipole is about the centre of mass.", "tests": "Of 464 species that were searched again with twice the starts, 13 came out over 14 kJ/mol lower with outer waters, which is 2.5 powers of ten in a constant, and 13 as much higher. The largest fall was 25 kJ/mol. Of 925 searches of outer waters on ions that had several, 1 ended over 25 kJ/mol above their middle one, or the lower of two. Such a stray is left out, but wouldn't be noticed in a complex with a ligand, which nearly always has only one. In 189 reactions with no outer waters, ωB97M-V/def2-QZVPPD was 2.9 kJ/mol from the main method on average (4.2% of their free energies' mean size). In 189 reactions with no outer waters, ωB97M-V by Psi4 was 0.9 kJ/mol from the main method on average (1.3% of their free energies' mean size).", "runs": "The runs below include those on rival forms, whose warnings needn't apply to the forms that are used."}, "doubts": ["Some of these results are doubtful; see the notes after them."], "results": [{"model": "with 12 outer waters", "equation": "[Cu(H₂O)₆]²⁺ + CH₄N₂S ⇌ [Cu(CH₄N₂S)(H₂O)₅]²⁺ + H₂O", "known_error": "Against 553 binding constants that were measured, or follow from measured constants, ωB97M-V's values with 12 outer waters were 2.5 powers of ten off on average (50% of their mean size), with a mean error of +1.8. The other methods' average misses were: PBE0-D3(BJ) 3.3, r²SCAN-D4 2.9, CCSD(T) 2.5 (on 131). Between like-charged cases that differ only in the ion or the ligand, the 2741 changes were off by 67% of their measured mean size, and 92% of the 1754 of a power of ten or more had the right sign. Within one oxidation state, the 2708 changes were off by 67% of their measured mean size, and 92% of the 1736 of a power of ten or more had the right sign. The check of ωB97M-V, whose marks were 2 powers of ten, 50% and 85%, was missed. For the 270 with a ligand that we class, like this one, as binding by one donor, the mean error was +0.3, with a standard deviation of 1.9. For the 78 with this case's charges, the mean error was +2.4, with a standard deviation of 1.8. For the 59 with this ion, the mean error was +2.8, with a standard deviation of 2.0. Too few have this ligand to give an error for those.", "scatter": "Independent searches of one solute's outer waters scatter by about 6 kJ/mol, which here is a standard deviation of about 1.3 in the value.", "log₁₀ K of binding": {"ωB97M-V": 3.0, "PBE0-D3(BJ)": 3.9, "r²SCAN-D4": 4.6}, "agreement": "The 3 methods agree in sign, and span 1.6, or 53% of ωB97M-V's value. They share the structures and the model of the water, whose errors aren't in that spread."}, {"model": "with no outer waters", "equation": "[Cu(H₂O)₆]²⁺ + CH₄N₂S ⇌ [Cu(CH₄N₂S)(H₂O)₅]²⁺ + H₂O", "known_error": "Against 553 binding constants that were measured, or follow from measured constants, ωB97M-V's values with no outer waters were 9.3 powers of ten off on average (185% of their mean size), with a mean error of +9.3. The other methods' average misses were: PBE0-D3(BJ) 10.0, r²SCAN-D4 10.1, LC-ωPBE-D3(BJ) 10.4, CCSD(T) 9.1 (on 188). Between like-charged cases that differ only in the ion or the ligand, the 2741 changes were off by 121% of their measured mean size, and 93% of the 1754 of a power of ten or more had the right sign. Within one oxidation state, the 2708 changes were off by 120% of their measured mean size, and 93% of the 1736 of a power of ten or more had the right sign. The check of ωB97M-V, whose marks were 2 powers of ten, 50% and 85%, was missed. For the 270 with a ligand that we class, like this one, as binding by one donor, the mean error was +6.9, with a standard deviation of 5.1. For the 78 with this case's charges, the mean error was +4.3, with a standard deviation of 3.5. For the 59 with this ion, the mean error was +9.6, with a standard deviation of 5.4. Too few have this ligand to give an error for those.", "log₁₀ K of binding": {"ωB97M-V": 2.6, "PBE0-D3(BJ)": 4.3, "r²SCAN-D4": 5.1, "LC-ωPBE-D3(BJ)": 5.0}, "agreement": "The 4 methods agree in sign, and span 2.5, or 96% of ωB97M-V's value. They share the structures and the model of the water, whose errors aren't in that spread.", "in_another_continuum": {"ωB97M-V in C-PCM": 3.1}}], "free_energy's_parts_kJ_per_mol": {"ωB97M-V energy in a vacuum": -149.8, "ωB97M-V SMD solvation": 115.2, "B3LYP-D4 nuclear motion, with spin and symmetry": 19.9, "total with no outer waters": -14.7, "ωB97M-V change to the model with outer waters": -2.3, "total with 12 outer waters": -17.0}, "species": [{"species": "[Cu(H₂O)₆]²⁺", "spin": "doublet", "spins_tried": ["doublet"], "ωB97M-V_⟨S²⟩": 0.751, "coordination_number": 6, "shape": "octahedral", "bonds_to_the_centre": [{"donor": "H₂O", "B3LYP-D4_lengths_Å": [2.022, 2.025, 2.027, 2.028, 2.302, 2.309], "ωB97M-V_bond_orders": [0.18, 0.18, 0.18, 0.18, 0.07, 0.07]}], "ωB97M-V_charges_e": {"Cu": 1.49, "H₂O, on average": 0.09}, "ωB97M-V_spin_on_the_centre": 0.81, "most_positive_proton": {"on": "O", "ωB97M-V_charge_e": 0.442, "B3LYP-D4_bond_length_Å": 0.973}, "ωB97M-V_levels_eV": {"highest filled": -11.1, "lowest empty": -1.126}, "ωB97M-V_dipole_D": 3.8, "ωB97M-V_SMD_solvation_energy_kJ_per_mol": -919.8, "B3LYP-D4_zero_point_energy_kJ_per_mol": 385.2, "B3LYP-D4_symmetric_stretch_of_the_bonds_to_the_centre_cm⁻¹": 373, "symmetry_number": 24, "searched": {"relaxations by the learned potential": 264, "constitutions ranked by DFT": 8, "forms that DFT began to relax": 6}, "other_forms": [{"form": "[Cu(H₂O)₅]²⁺", "spin": "doublet", "shape": "square pyramidal", "donors": {"H₂O": 5}, "free_energy_above_it_with_no_outer_waters_kJ_per_mol": {"ωB97M-V": 5.5, "PBE0-D3(BJ)": 2.9, "r²SCAN-D4": 5.8, "LC-ωPBE-D3(BJ)": -0.2}}, {"form": "[Cu(H₂O)₄]²⁺", "spin": "doublet", "shape": "square planar", "donors": {"H₂O": 4}, "free_energy_above_it_with_no_outer_waters_kJ_per_mol": {"ωB97M-V": 33.1, "PBE0-D3(BJ)": 29.0, "r²SCAN-D4": 35.6, "LC-ωPBE-D3(BJ)": 23.6}}], "its_clusters_with_outer_waters": [{"hydrogen_bonds_given_to_the_outer_waters": 12, "hydrogen_bonds_taken_from_them": 5, "ωB97M-V_charge_on_them_e": 0.58, "B3LYP-D4_bonds_to_the_centre_Å": {"H₂O": [2.018, 2.023, 2.03, 2.035, 2.403, 2.435]}, "ωB97M-V_chemical_potential_less_that_with_no_outer_waters_kJ_per_mol": -25.5}, {"hydrogen_bonds_given_to_the_outer_waters": 12, "hydrogen_bonds_taken_from_them": 4, "ωB97M-V_charge_on_them_e": 0.6, "B3LYP-D4_bonds_to_the_centre_Å": {"H₂O": [1.963, 1.994, 2.066, 2.082, 2.33, 2.508]}, "ωB97M-V_chemical_potential_less_that_with_no_outer_waters_kJ_per_mol": -27.8}, {"hydrogen_bonds_given_to_the_outer_waters": 12, "hydrogen_bonds_taken_from_them": 4, "ωB97M-V_charge_on_them_e": 0.62, "B3LYP-D4_bonds_to_the_centre_Å": {"H₂O": [2.004, 2.019, 2.022, 2.033, 2.425, 2.428]}, "ωB97M-V_chemical_potential_less_that_with_no_outer_waters_kJ_per_mol": -25.9}]}, {"species": "CH₄N₂S", "spin": "singlet", "most_positive_proton": {"on": "N", "ωB97M-V_charge_e": 0.351, "B3LYP-D4_bond_length_Å": 1.014}, "ωB97M-V_most_negative_donor's_charge_e": -0.47, "ωB97M-V_levels_eV": {"highest filled": -8.419, "lowest empty": 1.038}, "ωB97M-V_dipole_D": 8.15, "ωB97M-V_SMD_solvation_energy_kJ_per_mol": -62.2, "B3LYP-D4_zero_point_energy_kJ_per_mol": 157.9, "symmetry_number": 2, "searched": {"relaxations by the learned potential": 88, "constitutions ranked by DFT": 1, "forms that DFT began to relax": 2}, "its_clusters_with_outer_waters": [{"hydrogen_bonds_given_to_the_outer_waters": 1, "hydrogen_bonds_taken_from_them": 2, "ωB97M-V_charge_on_them_e": -0.07, "ωB97M-V_chemical_potential_less_that_with_no_outer_waters_kJ_per_mol": 8.3}, {"hydrogen_bonds_given_to_the_outer_waters": 2, "hydrogen_bonds_taken_from_them": 2, "ωB97M-V_charge_on_them_e": -0.05, "ωB97M-V_chemical_potential_less_that_with_no_outer_waters_kJ_per_mol": 14.5}, {"hydrogen_bonds_given_to_the_outer_waters": 3, "hydrogen_bonds_taken_from_them": 3, "ωB97M-V_charge_on_them_e": -0.05, "ωB97M-V_chemical_potential_less_that_with_no_outer_waters_kJ_per_mol": 12.9}]}, {"species": "[Cu(CH₄N₂S)(H₂O)₅]²⁺", "spin": "doublet", "spins_tried": ["doublet"], "ωB97M-V_⟨S²⟩": 0.753, "coordination_number": 6, "shape": "octahedral", "opposite_each_other": ["H₂O and H₂O", "H₂O and H₂O", "H₂O and S of CH₄N₂S"], "bonds_to_the_centre": [{"donor": "S of CH₄N₂S", "B3LYP-D4_lengths_Å": [2.339], "ωB97M-V_bond_orders": [0.41]}, {"donor": "H₂O", "B3LYP-D4_lengths_Å": [2.05, 2.057, 2.068, 2.36, 2.368], "ωB97M-V_bond_orders": [0.17, 0.16, 0.14, 0.06, 0.06]}], "ωB97M-V_charges_e": {"Cu": 1.34, "CH₄N₂S": 0.23, "H₂O, on average": 0.08}, "ωB97M-V_spin_on_the_centre": 0.72, "most_positive_proton": {"on": "O", "ωB97M-V_charge_e": 0.438, "B3LYP-D4_bond_length_Å": 0.973}, "ωB97M-V_levels_eV": {"highest filled": -9.454, "lowest empty": -1.356}, "ωB97M-V_dipole_D": 8.81, "ωB97M-V_SMD_solvation_energy_kJ_per_mol": -836.0, "B3LYP-D4_zero_point_energy_kJ_per_mol": 485.5, "symmetry_number": 4, "searched": {"relaxations by the learned potential": 132, "constitutions ranked by DFT": 6, "forms that DFT began to relax": 6}, "other_forms": [{"form": "[Cu(CH₄N₂S)(H₂O)₄]²⁺", "spin": "doublet", "shape": "square pyramidal", "donors": {"S of CH₄N₂S": 1, "H₂O": 4}, "free_energy_above_it_with_no_outer_waters_kJ_per_mol": {"ωB97M-V": -2.6, "PBE0-D3(BJ)": -4.8, "r²SCAN-D4": -2.8, "LC-ωPBE-D3(BJ)": -8.4}}], "B3LYP-D4_harmonic_wavenumbers_cm⁻¹": "116i 27 61 70 76 80 102 105 130 140 147 153 157 176 181 187 193 197 213 231 281 286 336 344 351 361 369 408 437 461 488 491 501 508 510 624 640 653 666 718 772 1069 1114 1400 1525 1560 1563 1576 1584 1588 1610 1638 3348 3540 3591 3670 3732 3735 3740 3756 3766 3808 3811 3816 3839 3844", "B3LYP-D4_atoms_Å": "Cu 0.000 0.000 0.000; N -1.708 1.853 -3.860; C -1.162 1.697 -2.652; N -0.450 2.683 -2.120; S -1.436 0.190 -1.836; H -2.222 1.097 -4.302; H -1.620 2.733 -4.366; H -0.073 2.618 -1.167; H -0.310 3.549 -2.637; O 0.507 2.253 0.524; O -0.212 -2.350 -0.041; O 1.679 -0.120 -1.170; O -1.605 0.069 1.286; O 1.244 -0.429 1.596; H 0.005 2.630 1.264; H 1.439 2.438 0.721; H 0.040 -2.770 -0.879; H -1.106 -2.681 0.141; H 1.690 0.433 -1.970; H 2.478 0.125 -0.673; H -2.262 0.750 1.065; H -1.336 0.253 2.202; H 1.082 -1.325 1.936; H 1.134 0.166 2.356", "forms_compared_with_outer_waters": {"about": "Each is from its own search, and as DFT left it. Their free energies are by ωB97M-V and the learned potential's vibrations, and are unsure by about 10 kJ/mol. ", "forms": [{"form": "[Cu(CH₄N₂S)(H₂O)₅]²⁺", "spin": "doublet", "shape": "octahedral", "donors": {"S of CH₄N₂S": 1, "H₂O": 5}, "free_energy_kJ_per_mol": 0}, {"form": "[Cu(CH₄N₂S)(H₂O)₄]²⁺", "spin": "doublet", "shape": "square pyramidal", "donors": {"S of CH₄N₂S": 1, "H₂O": 4}, "free_energy_kJ_per_mol": 16}]}, "its_clusters_with_outer_waters": [{"hydrogen_bonds_given_to_the_outer_waters": 9, "hydrogen_bonds_taken_from_them": 2, "ωB97M-V_charge_on_them_e": 0.53, "B3LYP-D4_bonds_to_the_centre_Å": {"S of CH₄N₂S": [2.368], "H₂O": [2.004, 2.022, 2.075, 2.44, 2.49]}, "ωB97M-V_chemical_potential_less_that_with_no_outer_waters_kJ_per_mol": -25.9}], "the_first_cluster's_B3LYP-D4_atoms_Å": "Cu 0.000 0.000 0.000; N -1.215 1.766 -4.035; C -0.957 1.672 -2.725; N -0.400 2.698 -2.093; S -1.382 0.206 -1.912; H -1.625 0.985 -4.537; H -1.081 2.642 -4.537; H -0.245 2.670 -1.076; H -0.141 3.538 -2.607; O 0.130 2.353 0.633; O 0.236 -2.414 -0.560; O 1.719 0.293 -0.988; O -1.656 -0.390 1.091; O 1.178 -0.280 1.685; H -0.328 2.578 1.472; H 1.086 2.527 0.739; H 0.665 -2.455 -1.454; H -0.602 -2.891 -0.646; H 1.700 0.336 -1.980; H 2.157 1.128 -0.653; H -2.328 0.336 0.978; H -1.430 -0.361 2.051; H 1.528 -1.203 1.726; H 0.643 -0.149 2.502; O -1.554 2.648 2.805; H -1.795 3.458 3.277; H -2.320 2.422 2.223; O 2.055 -2.838 1.372; H 1.347 -2.913 0.683; H 1.931 -3.577 1.986; O 2.870 2.411 0.131; H 3.269 2.952 -0.586; H 3.615 1.934 0.574; O 1.559 -2.462 -2.938; H 1.704 -1.549 -3.276; H 1.113 -2.932 -3.658; O 4.322 1.473 -3.624; H 4.194 2.317 -3.132; H 4.709 1.729 -4.475; O 1.952 0.201 -3.646; H 1.334 0.648 -4.244; H 2.824 0.670 -3.741; O 3.871 3.759 -2.095; H 4.656 4.315 -1.962; H 3.209 4.354 -2.483; O -3.356 1.698 0.979; H -3.362 2.162 0.127; H -4.305 1.512 1.199; O -0.707 0.193 3.595; H -1.020 1.128 3.536; H -0.890 -0.118 4.494; O 3.857 -1.341 -0.182; H 3.101 -0.835 -0.551; H 3.423 -1.984 0.415; O 4.746 0.794 1.303; H 4.508 -0.025 0.797; H 5.672 0.969 1.081; O -5.910 1.123 1.711; H -6.331 0.448 1.155; H -6.515 1.881 1.675"}], "notes_on_the_results": {"doubts": ["CH₄N₂S: In a cluster with outer waters: It has an imaginary wavenumber of 118i cm⁻¹, which was counted as real, so it may not be a minimum.", "[Cu(CH₄N₂S)(H₂O)₅]²⁺: It has an imaginary wavenumber of 116i cm⁻¹, which was counted as real, so it may not be a minimum."]}, "run_times": ["a search by a learned potential (OrbMol-v2, with a cheap continuum), with single points by B3LYP-D4 in C-PCM water in PySCF, 3 runs (3 to 19 atoms): 18 to 197 s each on 8 vCPUs (AMD EPYC).", "relaxation of the likeliest forms by B3LYP-D4 in C-PCM water, in PySCF (19 atoms): 597 s on 8 vCPUs (AMD EPYC).", "a search by a learned potential (OrbMol-v2, with a cheap continuum), with single points and forces by B3LYP-D4 in C-PCM water in PySCF, 2 runs (19 to 24 atoms): 230 to 566 s each on 8 vCPUs (AMD EPYC).", "relaxation of the likeliest forms by B3LYP-D4 in C-PCM water, in PySCF, 2 runs (3 to 8 atoms): 17 to 31 s each on 4 vCPUs (AMD EPYC).", "vibrations by B3LYP-D4 in C-PCM water, in PySCF, 2 runs (3 to 8 atoms): 5 to 77 s each on 4 vCPUs (AMD EPYC).", "def2-TZVPD single points in PySCF, in four functionals in SMD water, and in ωB97M-V also in C-PCM and a vacuum, 9 runs (3 to 24 atoms): 11 to 1,091 s each on 4 vCPUs (AMD EPYC).", "vibrations by B3LYP-D4 in C-PCM water, in PySCF, 5 runs (13 to 24 atoms): 98 to 955 s each on 16 vCPUs (AMD EPYC, Intel Xeon).", "a search of outer waters by a learned potential (OrbMol-v2, with a cheap continuum), 8 runs (44 to 60 atoms): 657 to 1,282 s each on 32 vCPUs (AMD EPYC, Intel Xeon).", "relaxation with outer waters by B3LYP-D4 in C-PCM water, in PySCF, 6 runs (44 to 55 atoms): 279 to 1,263 s each on 16 vCPUs (AMD EPYC).", "vibrations with outer waters by B3LYP-D4 in C-PCM water, in PySCF, 16 runs (44 to 60 atoms): 1,259 to 2,677 s each on 32 vCPUs (AMD EPYC, Intel Xeon).", "def2-TZVPD single points in PySCF, in three functionals in SMD water, 6 runs (44 to 55 atoms): 556 to 1,498 s each on 16 vCPUs (AMD EPYC, Intel Xeon).", "relaxation of the likeliest forms by B3LYP-D4 in C-PCM water, in PySCF, 2 runs (24 atoms): 155 to 1,364 s each on 16 vCPUs (AMD EPYC).", "relaxation with outer waters by B3LYP-D4 in C-PCM water, in PySCF, 2 runs (57 to 60 atoms): 1,214 to 1,884 s each on 32 vCPUs (AMD EPYC).", "def2-TZVPD single points in PySCF, in three functionals in SMD water, 2 runs (57 to 60 atoms): 1,258 to 1,579 s each on 32 vCPUs (AMD EPYC, Intel Xeon)."]}